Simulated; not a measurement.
{"formula": "Ti6Co7Al16", "space_group": "Fm-3m", "property": "Bader charges", "method": {"name": "r²SCAN, with Bader's analysis of the density", "program": "our DFT code", "known_error": "In our tests on over 100 crystals, our DFT code's and VASP's mean charges of an element differed by 0.01 e in the median, and by about 0.3 e at most, in perchlorates, where our DFT code's match a calculation with all the electrons."}, "notes": ["Sites are numbered by element in the order of the structure's list, and are given only where an element's atoms differ by 0.05 e or more.", "A Bader charge is not an oxidation state: in a salt it's usually smaller, and in an alloy it also counts how the atoms share the space.", "Our own script averages the atoms' charges, and gives any maximum of the density on a bond between two like atoms of a non-metal or metalloid to those atoms.", "Electrons between the atoms, as in an electride, count as an atom's unless the density has a maximum there.", "The remaining notes are on the crystal's structure and ground state.", "r²SCAN puts the magnetic metals Cr, Fe and Co too low in energy beside many of their compounds, so one that has been made can seem unstable, most of all where that element is among its competing phases."], "caution": "The crystal's structure or ground state is in some doubt; see the notes after the results.", "values": {"mean_charges_e": {"Ti": 1.12, "Co": -3.97, "Al": 1.32}, "charges_of_unlike_sites_e": {"Co1": -4.24, "Co2": -3.92, "Al1": 1.56, "Al2": 1.08}, "mean_basin_volumes_Å3": {"Ti": 12.2, "Co": 27.0, "Al": 8.5}}, "structure": {"cell": {"a": 11.686}, "sites": [["Ti", "24e", 0.3094, 0, 0], ["Co", "4a", 0, 0, 0], ["Co", "24d", 0, 0.25, 0.25], ["Al", "32f", 0.1186, 0.1186, 0.1186], ["Al", "32f", 0.338, 0.338, 0.338]], "relaxed_in": "r²SCAN", "starting_structure": "a calculated one from the Materials Project"}, "ground_state": {"method": "r²SCAN", "program": "our DFT code", "energy_above_hull_meV_per_atom": 23, "magnetic_order": "ferrimagnetic"}, "notes_on_the_results": {"notes": ["The remaining notes are on the crystal's structure and ground state.", "DFT often gives a metal weak moments that the real one lacks, so this one's may not be real."]}, "run_times": {"this_property": ["Our DFT code, r²SCAN single point with Bader charges (29 atoms, 6×6×6 k-mesh, spin-polarised): 54 s on 16 vCPUs (AMD EPYC)."]}}